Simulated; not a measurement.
{"formula": "Er2(SeO3)3", "space_group": "P-1", "property": "lattice thermal conductivity", "of": {"temperature_K": 600}, "method": {"name": "the phonons' Boltzmann equation with three-phonon, four-phonon and isotope scattering, and wave-like tunnelling between branches, on forces from r²SCAN", "program": "Our DFT code, phono3py 4.13 and FourPhonon 1.3, with our own scripts for the force constants", "known_error": "In our test of r²SCAN near 300 K on 7 crystals with such strongly damped phonons, it was typically a factor of 1.4 from the measured value, and mostly too low."}, "notes": ["The conductivity is a mean over directions, for the perfect lattice as it is at 0 K, whether or not that survives to this temperature.", "The force constants were fitted to the forces in 142 randomly displaced supercells, with Born charges found by perturbation theory in our DFT code with r²SCAN.", "The strongest bonds set the cubic forces' share, which says little of a loosely held atom.", "The carriers' medians are weighted by the heat that each mode carries, and that of the free path needn't be the product of the other two. These medians follow whichever modes still carry the heat, so more scattering can raise them.", "Branches are counted from the lowest at each wavevector.", "The phonons' mesh has 175 wavevectors, and a listed mode's share of the heat is that of all its equivalent wavevectors together. The modes nearest Γ also stand for the longer waves that the mesh misses, so their shares, and those of the lowest frequencies, depend on the mesh. The four-phonon rates are sampled at random, so the lifetime and share of a mode that is scattered mostly that way can be far off.", "Tunnelling between branches is in the conductivity, and is left out of the shares of the heat and of the medians.", "The 4f levels of Er, which scatter phonons and hold heat in a real crystal, are left out.", "An element's sites are numbered in the order in which the structure lists them.", "Wavevectors q are in the reciprocal axes of the conventional cell.", "Our tests of these vibrations against measurement had no crystal with a partly filled 4f shell in the core.", "The remaining notes are on the crystal's structure and ground state.", "Er is calculated as trivalent, with its 4f electrons held in the core, so their moment and levels are left out. Its PAW file is pslibrary's, regenerated with an added f projector that was set by agreement with VASP.", "The gap in r²SCAN is usually too narrow, but the 4f levels that are left out, above all Pr's and Tb's, can really lie inside a wide gap, and make the real one narrower still."], "caution": "Some of these results are doubtful; see the notes after them.", "values": {"conductivity_W_per_m_K": 1.2, "conductivity_by_axis_W_per_m_K": {"a": 1.4, "b": 1.0, "c": 1.0}, "principal_conductivities_W_per_m_K": [0.84, 1.2, 1.5], "isotopically_pure_conductivity_W_per_m_K": 1.2, "conductivity_in_100_nm_grains_W_per_m_K": 1.1, "conductivity_by_axis_within_one_100_nm_grain_W_per_m_K": {"a": 1.2, "b": 0.95, "c": 0.96}, "frequency_below_which_heat_is_carried_in_100_nm_grains_cm-1": {"50%": 39, "90%": 177}, "percent_of_heat_by_the_lowest_three_branches_in_100_nm_grains": 72, "lattice_thermal_diffusivity_mm2_per_s": 0.46, "isochoric_heat_capacity_MJ_per_m3_K": 2.56, "heat_carriers": {"median_free_path_nm": 11, "median_speed_km_per_s": 2.3, "median_lifetime_ps": 4.2, "percent_of_heat_capacity_that_carries_half_the_heat": 0.52}, "frequency_below_which_heat_is_carried_cm-1": {"50%": 38, "90%": 151}, "percent_of_heat_by_frequency_cm-1": {"0 to 50": 71, "50 to 100": 15, "100 to 150": 4, "150 to 200": 2, "200 to 250": 1, "250 to 300": 0, "300 to 350": 0, "350 to 400": 0, "400 to 450": 0, "450 to 500": 0, "over 500": 5}, "percent_of_heat_by_branch": {"1": 26, "2": 30, "3": 20, "4": 3, "5": 3, "6": 1, "7 to 84": 17}, "modes_that_carry_the_most_heat": [{"branch": 1, "at": "q = (1/7, 0, 0)", "equivalent_wavevectors": 2, "frequency_cm-1": 15, "speed_km_per_s": 2.3, "lifetime_ps": 23, "percent_of_heat": 3.2}, {"branch": 2, "at": "q = (1/7, 0, 0)", "equivalent_wavevectors": 2, "frequency_cm-1": 19, "speed_km_per_s": 3.0, "lifetime_ps": 12, "percent_of_heat": 2.9}, {"branch": 3, "at": "q = (1/7, 0, 0)", "equivalent_wavevectors": 2, "frequency_cm-1": 37, "speed_km_per_s": 4.8, "lifetime_ps": 4.4, "percent_of_heat": 2.6}, {"branch": 3, "at": "q = (1/7, 1/5, 1/5)", "equivalent_wavevectors": 2, "frequency_cm-1": 37, "speed_km_per_s": 4.5, "lifetime_ps": 4.2, "percent_of_heat": 2.5}, {"branch": 3, "at": "q = (0, 0, 1/5)", "equivalent_wavevectors": 2, "frequency_cm-1": 34, "speed_km_per_s": 4.0, "lifetime_ps": 5.2, "percent_of_heat": 2.3}, {"branch": 2, "at": "q = (0, 1/5, 0)", "equivalent_wavevectors": 2, "frequency_cm-1": 16, "speed_km_per_s": 1.8, "lifetime_ps": 24, "percent_of_heat": 2.2}, {"branch": 3, "at": "q = (0, 1/5, 0)", "equivalent_wavevectors": 2, "frequency_cm-1": 37, "speed_km_per_s": 3.7, "lifetime_ps": 5.4, "percent_of_heat": 2.2}, {"branch": 2, "at": "q = (1/7, 1/5, 1/5)", "equivalent_wavevectors": 2, "frequency_cm-1": 25, "speed_km_per_s": 3.2, "lifetime_ps": 7.3, "percent_of_heat": 2.2}], "heat_capacity_weighted_anharmonic_linewidth_percent_of_frequency": 8.0, "that_linewidth_without_four_phonon_scattering_percent": 4.9, "cubic_forces_at_classical_thermal_displacements_percent_of_harmonic": 22, "four_phonon_percent_of_heat_carrying_phonons_scattering": 32, "tunnelling_percent_of_conductivity": 40}, "structure": {"cell": {"a": 6.954, "b": 8.012, "c": 8.899, "alpha": 71.43, "beta": 70.02, "gamma": 66.15}, "sites": [["Er", "2i", 0.1652, 0.2739, 0.4099], ["Er", "2i", 0.2419, 0.7376, 0.7953], ["Se", "2i", 0.0733, 0.2235, 0.8027], ["Se", "2i", 0.3531, 0.2514, 0.0343], ["Se", "2i", 0.3869, 0.7624, 0.4105], ["O", "2i", 0.0176, 0.5941, 0.3498], ["O", "2i", 0.0919, 0.2886, 0.1513], ["O", "2i", 0.1387, 0.0572, 0.694], ["O", "2i", 0.15, 0.7938, 0.0501], ["O", "2i", 0.1559, 0.7497, 0.5604], ["O", "2i", 0.3294, 0.4378, 0.8809], ["O", "2i", 0.3427, 0.9904, 0.3461], ["O", "2i", 0.4327, 0.3085, 0.1679], ["O", "2i", 0.4651, 0.2936, 0.4486]], "relaxed_in": "r²SCAN", "starting_structure": "a measured one from the Crystallography Open Database"}, "ground_state": {"method": "r²SCAN", "program": "our DFT code", "energy_above_hull_meV_per_atom": 0, "magnetic_order_without_4f_moments": "none"}, "notes_on_the_results": {"notes": ["The direction of the lowest principal value lies 35° from b.", "The conductivity would be 34% higher without four-phonon scattering, and unchanged in the relaxation-time approximation.", "Our own correction for the longest sound waves, which phono3py's mesh samples poorly, gives 11% of the conductivity.", "The grains' walls are taken to scatter every phonon. The conductivity in grains includes 0.47 W/(m K) of tunnelling, which was calculated again with the walls' scattering added to the modes' widths. The values by axis within one grain include tunnelling.", "Tunnelling isn't calculated again for the mean values without four-phonon scattering and with one isotope of each element, but is held at 0.47 W/(m K).", "By the fitted force constants, the lowest optical mode at Γ is 52 cm⁻¹, moving the atoms mostly along a, with 53% of its kinetic energy on Er (27% on Er1 and 26% on Er2), 29% on Se (12% on Se3) and 18% on O; and the lowest mode of the waves that double the cell, at q = (0, 1/2, 1/2), is 30 cm⁻¹, moving the atoms mostly along a, with 52% of its kinetic energy on Er (29% on Er2 and 23% on Er1), 31% on Se (15% on Se3 and 14% on Se2) and 17% on O. Under 40 cm⁻¹ the fit can be off by tens of cm⁻¹, and can hide a weak instability. A mode can be low because its atoms are heavy, so these shares needn't show which atom is held most loosely.", "At 600 K its phonons are strongly damped. Heat then also shifts their frequencies, which is left out, and can change the value by a third or more.", "A separate calculation of its harmonic spectrum, by frozen waves, found no imaginary mode at its own wavevectors."]}, "run_times": {"this_property": ["Drawing of randomly displaced supercells: 5 s on 4 vCPUs (AMD EPYC).", "Our DFT code, r²SCAN single point, 134 runs: from 10 s (112 atoms, 2 k-points) to 56 s (140 atoms, 6 k-points) on 16 vCPUs, summing to 54 min.", "Our DFT code, r²SCAN single point, 12 runs (84 atoms, 2 k-points): 32 to 64 s each on 4 vCPUs (Intel Xeon), summing to 9.0 min.", "Our DFT code, r²SCAN DFPT permittivity and Born charges with their ground state (28 atoms, 24 k-points, 32-point k-mesh for the field's response in a reduced basis): 6.6 min on 16 vCPUs (Intel Xeon).", "phono3py and FourPhonon, phonon Boltzmann transport with three-phonon scattering and randomly sampled four-phonon processes, after a fit of force constants to given forces (28 atoms, 175 three-phonon q-points): 20 min on 32 vCPUs (AMD EPYC).", "Together these used 27 vCPU-hours."]}}